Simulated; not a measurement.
{"formula": "ScPdP", "space_group": "P2_1/m", "property": "electric field gradients and quadrupole couplings", "method": {"name": "r²SCAN", "program": "dft", "known_error": "In our tests on 74 crystals, 83 quadrupole couplings of various elements lay typically 10% from the measured ones, and within 25% four times in five, though small ones can be far off."}, "notes": ["The gradients are for atoms at rest. Vzz is the tensor's principal value of largest size. A coupling is the size of eQVzz/h, for the isotope's tabulated quadrupole moment Q (Stone, IAEA, INDC(NDS)-0833, 2021). A site's number counts its element's sites in the structure's order."], "caution": "Some of these results are doubtful; see the notes after them.", "values": {"sites": {"Sc1": {"Vzz_1e21_V_per_m2": 0.49, "asymmetry": 0.84, "Vzz_axis": "at 45° to its shortest bond (to P)", "isotope": "45Sc", "quadrupole_coupling_size_MHz": 2.6, "highest_NQR_line_MHz": 0.516}, "Sc2": {"Vzz_1e21_V_per_m2": -0.61, "asymmetry": 0.97, "Vzz_axis": "towards a neighbouring P", "isotope": "45Sc", "quadrupole_coupling_size_MHz": 3.23, "highest_NQR_line_MHz": 0.623}, "Sc3": {"Vzz_1e21_V_per_m2": -1.04, "asymmetry": 0.39, "Vzz_axis": "along c", "isotope": "45Sc", "quadrupole_coupling_size_MHz": 5.53, "highest_NQR_line_MHz": 1.17}, "Pd1": {"Vzz_1e21_V_per_m2": null}, "Pd2": {"Vzz_1e21_V_per_m2": null}, "Pd3": {"Vzz_1e21_V_per_m2": null}, "P1": {"Vzz_1e21_V_per_m2": 4.21, "asymmetry": 0.33}, "P2": {"Vzz_1e21_V_per_m2": 3.76, "asymmetry": 0.95}, "P3": {"Vzz_1e21_V_per_m2": -3.4, "asymmetry": 0.21}}}, "structure": {"cell": {"a": 6.573, "b": 3.827, "c": 11.286, "beta": 90.33}, "sites": [["Sc", "2e", 0.0364, 0.25, 0.1207], ["Sc", "2e", 0.1615, 0.25, 0.4201], ["Sc", "2e", 0.5393, 0.25, 0.21], ["Pd", "2e", 0.1208, 0.25, 0.7084], ["Pd", "2e", 0.5036, 0.25, 0.5926], ["Pd", "2e", 0.6448, 0.25, 0.9574], ["P", "2e", 0.2444, 0.25, 0.9157], ["P", "2e", 0.7568, 0.25, 0.4175], ["P", "2e", 0.756, 0.25, 0.7505]], "relaxed_in": "r²SCAN", "starting_structure": "a calculated one from the Alexandria database"}, "ground_state": {"method": "r²SCAN", "program": "dft", "energy_above_hull_meV_per_atom": 8, "magnetic_order": "none"}, "notes_on_the_results": {"notes": ["In 10²¹ V/m², Vzz comes out as −1.24 (asymmetry 0.49) at Pd1, +1.2 (asymmetry 0.62) at Pd2 and +2.68 (asymmetry 0.06) at Pd3. That isn't given as a value, since it's what is left of large parts that cancel, on which our codes have disagreed.", "At P1, P2 and P3, a coarser mesh of k-points may change the gradient by up to a quarter, or by 0.04 × 10²¹ V/m² where it is small.", "Where the asymmetry is near 1, Vzz's sign and axis say little.", "The remaining notes are on the crystal's structure and ground state.", "The crystal lies 8 meV per atom above another structure of this formula, one built by analogy with a form of ScPtP, in space group Pnma."]}, "run_times": {"this_property": ["r²SCAN single point with electric field gradients, 2 runs (18 atoms): 20 s (324 k-points) and 55 s (672 k-points) on 16 vCPUs (Intel Xeon)."]}}